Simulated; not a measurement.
{"formula": "Mn3SbO8", "space_group": "P6_3mc", "property": "magnetocrystalline anisotropy and orbital moments", "method": {"name": "r²SCAN with spin–orbit coupling, by second variation with a local stand-in for r²SCAN's exchange–correlation kernel in the spins' response", "program": "dft", "known_error": "On 20 ferromagnetic metals in our tests, given their measured structures and orders, it had the measured easy direction for 15 and the anisotropy constant within a factor of two for 10, but another order can reverse its sign."}, "notes": ["The finest k-mesh has 1,568 points, with 150 empty bands and a smearing of 0.1 eV.", "An element's sites are numbered as they come in the structure.", "The remaining notes are on the crystal's structure and ground state.", "r²SCAN+U can choose the wrong magnetic order, or give one to a crystal that really has none."], "caution": "The crystal's structure or ground state is in some doubt; see the notes after the results.", "values": {"anisotropy_constant_MJ_per_m3": null}, "structure": {"cell": {"a": 5.798, "c": 9.207}, "sites": [["Mn", "6c", 0.1676, 0.8324, 0], ["Sb", "2b", "1/3", "2/3", 0.277], ["O", "2a", 0, 0, 0.0951], ["O", "2b", "1/3", "2/3", 0.8999], ["O", "6c", 0.1664, 0.8336, 0.3888], ["O", "6c", 0.4814, 0.5186, 0.1269]], "relaxed_in": "r²SCAN+U (U = 1.7 eV on Mn)", "starting_structure": "a calculated one from the Alexandria database"}, "ground_state": {"method": "r²SCAN+U", "program": "dft", "energy_above_hull_meV_per_atom": 95, "magnetic_order": "ferromagnetic"}, "notes_on_the_results": {"notes": ["None of the figures below is given as a value, since it is an oxide or a halide that comes out as a metal, which is often false and then spoils the anisotropy.", "Spin–orbit coupling is added to the collinear state by second variation. In r²SCAN the spin moments within atomic spheres are Mn 2.84, O3 0.04 μB. This calculation leaves out the U, so its moments and gap differ from the ground state's. The net spin moment gives μ₀M = 0.87 T.", "The easy axis comes out as c. Spins at right angles to it, along a, cost 0.0261 meV per magnetic atom more, so K = 0.094 MJ/m³, to within about 0.006 from the k-points and their smearing.", "Orbital moments within atomic spheres, in second variation, with the spins along c and then along a, and positive where parallel to the atom's spin: Mn −0.016 and −0.014; O1 0.002 and 0.002; O2 −0.002 and −0.002 μB.", "The remaining notes are on the crystal's structure and ground state.", "The ground state's Fermi level lies about 0.5 eV above a gap of about 1.4 eV, with 2 electrons between them for every 24 atoms.", "The crystal comes out as a metal with its U, which suits insulators: a U favours moments, and an order of charges or orbitals that would open a gap can be missed."]}, "run_times": {"this_property": ["r²SCAN single point with force-theorem magnetic anisotropy, 2 runs (24 atoms, 196 k-points, spin-polarised): 98 s and 4.4 min (1,568-point k-mesh for the non-self-consistent bands) on 16 vCPUs (AMD EPYC).", "pymatgen, Ewald sums of magnetic dipoles: 1 s on 4 vCPUs (AMD EPYC).", "Together these used 97 vCPU-minutes."]}}